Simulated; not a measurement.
{"material": "TiN on c-BN(001)", "family": "contacts to nitride semiconductors", "design": {"semiconductor": "c-BN", "face": "(001)", "contact": "TiN"}, "name": "TiN on c-BN(001)", "semiconductor": "c-BN", "semiconductor_face": "(001)", "contact": "TiN", "contact_structure": "rock salt", "contact_space_group": "Fm-3m", "spin": "none, so any magnetic order is left out", "terminating_element": null, "segregated_element": null, "method": "Periodic cells of alternating semiconductor and contact, each with two interfaces and its own orientation of the contact, which takes the strain. The learned potential PET-MAD chose each cell's endings and arrangement. Our DFT code then relaxed all but the semiconductor's middle in r²SCAN (PAW, 480 eV). A barrier joins r²SCAN's Fermi level to the bulk's HSE06 band edges through the electrostatic potential in that middle, with spin–orbit coupling in the valence edge. It and the interface energy are means of the cell's two interfaces. The interface energy is against the bulk semiconductor and the strained contact, whose strain energy is the learned potential's, at the chemical potentials given, which are in the middle of any range that is left free, and against the pure element for any added atoms. That with no reservoir has each cell at the potentials that favour it least, of those that the two crystals allow. A relaxation has settled once its forces are under 0.12 eV/Å and the next step promises under 0.03 eV, or once they are under 0.35 eV/Å and two steps have gained under 0.03 eV.", "check_against_measurements": {"summary": "This method failed its comparison with measurements on such contacts. Against published electron barriers of 13 contacts on GaN and AlN, it was 1.16 eV off (root mean square), though studies of n-type and p-type layers differ by more than that among themselves. Within one study, the difference between two contacts was 1.00 eV off, which is worse than the 0.42 eV of predicting none. AlGaN₂, BN, most compounds and interface energies are unchecked. That comparison came before the search was made to favour stoichiometric faces, and a rerun of most of its cases was still worse than predicting none. The calculated gaps of GaN and AlN are 3.15 and 5.61 eV, against a measured 3.43 (Liu et al., MRS Proceedings) and 6.02 (Physical Review B 82, 075208, 2010). So these values are this method's, and aren't known to be a real contact's.", "properties": {}}, "notes": ["every interface is clean and at 0 K; the search lets the outer 3 to 4 Å of each crystal mix, which for a reactive metal can take up most or all of the contact, as that may be only 11 Å thick", "the search is short and can miss the lowest arrangement, and the barriers have no image lowering or band bending", "the k-mesh is shifted to leave out the zone's centre, so states at a band's very edge aren't sampled; a negative barrier means that the Fermi level lies in the band, and its size is rough", "VASP supplied the band edges' small steps from the k-mesh to the true extrema, and the spin–orbit shift"], "electron_barrier_eV": 2.37, "hole_barrier_eV": 3.42, "hse06_band_gap_eV": 5.78, "interface_energy_J_per_m2": 3.52, "interface_energy_with_no_reservoir_J_per_m2": 3.52, "values_are": "means over the cells", "cells_without_a_result": 0, "barrier_standard_error_eV": 0.99, "barrier_standard_error_is": "from the difference between a cell's two interfaces", "chemical_potentials_against_the_elements_eV": {"B": -1.32, "N": -1.32, "Ti": -2.58}, "cells": [{"contact_face": "(111)", "contact_strains_percent": [2.5, -1.4], "area_angstrom2": 39.2, "formula": "B54N79Ti25", "electron_barrier_eV": 2.3, "hole_barrier_eV": 3.48, "interface_energy_J_per_m2": 3.58, "rough_electron_barriers_at_the_semiconductors_upper_and_lower_faces_from_the_field_in_its_middle_eV": [0.8, 3.8], "k_mesh": [6, 4, 1], "largest_force_eV_per_angstrom": 0.27, "relaxation_settled": true, "thickest_mixed_layer_angstrom": 0.0, "contact_atoms": 55, "contact_atoms_over_3.6_angstrom_from_the_semiconductors": 31, "structure_from_the_learned_potential": {"lattice_angstrom": [[-5.11, 0.0, 0.0], [-2.555, -7.665, 0.0], [2.791, 2.532, 28.876]], "species": ["N", "N", "N", "N", "N", "Ti", "Ti", "Ti", "Ti", "Ti", "N", "N", "N", "N", "N", "N", "B", "B", "B", "B", "B", "B", "N", "N", "N", "N", "N", "N", "B", "B", "B", "B", "B", "B", "N", "N", "N", "N", "N", "N", "B", "B", "B", "B", "B", "B", "N", "N", "N", "N", "N", "N", "B", "B", "B", "B", "B", "B", "N", "N", "N", "N", "N", "N", "B", "B", "B", "B", "B", "B", "N", "N", "N", "N", "N", "N", "B", "B", "B", "B", "B", "B", "N", "N", "N", "N", "N", "N", "B", "B", "B", "B", "B", "B", "N", "N", "N", "N", "N", "N", "B", "B", "B", "B", "B", "B", "N", "N", "N", "N", "N", "N", "B", "B", "B", "B", "B", "B", "N", "N", "N", "N", "N", "Ti", "Ti", "Ti", "Ti", "Ti", "N", "N", "N", "N", "N", "Ti", "Ti", "Ti", "Ti", "Ti", "N", "N", "N", "N", "N", "Ti", "Ti", "Ti", "Ti", "Ti", "N", "N", "N", "N", "N", "Ti", "Ti", "Ti", "Ti", "Ti"], "cartesian_positions_angstrom": [[-4.419, -5.086, -10.768], [-1.867, -0.494, -10.709], [-6.919, -6.628, -10.714], [-4.42, -2.017, -10.7], [-1.813, -3.545, -10.708], [-2.635, -5.088, -9.691], [-5.242, -0.464, -9.568], [-2.698, -2.026, -9.539], [-5.162, -3.632, -9.37], [-5.145, -6.552, -9.372], [-6.352, -5.107, -8.191], [-3.925, -5.101, -8.152], [-3.795, -0.036, -8.143], [-1.248, -2.513, -8.123], [-3.846, -7.636, -8.068], [-3.845, -2.588, -8.063], [-2.564, -5.107, -7.266], [-7.658, -7.64, -7.23], [-5.137, -5.104, -7.224], [-2.548, -2.583, -7.221], [-2.558, -0.031, -7.215], [-5.11, -2.524, -7.211], [-2.552, -6.37, -6.341], [-2.548, -3.852, -6.333], [-5.1, -1.258, -6.312], [-2.553, -1.296, -6.307], [-5.128, -6.39, -6.302], [-5.127, -3.825, -6.298], [-3.841, -6.382, -5.415], [-3.828, -1.282, -5.398], [-6.392, -6.386, -5.4], [-1.274, -1.271, -5.403], [-3.837, -3.835, -5.413], [-1.279, -3.831, -5.401], [-3.833, -2.562, -4.512], [-3.832, -7.654, -4.516], [-1.279, -2.552, -4.512], [-6.389, -7.668, -4.513], [-3.831, -5.112, -4.518], [-6.391, -5.106, -4.507], [-5.106, -5.109, -3.606], [-5.112, -2.554, -3.608], [-2.559, -5.108, -3.603], [-2.554, -2.552, -3.608], [-2.555, -0.002, -3.612], [-0.0, -0.003, -3.61], [-5.11, -3.832, -2.71], [-5.11, -1.278, -2.71], [-2.555, -3.832, -2.71], [-2.555, -1.278, -2.71], [-5.11, -6.387, -2.71], [-2.555, -6.387, -2.71], [-3.832, -6.387, -1.807], [-3.832, -3.832, -1.807], [-6.387, -6.387, -1.807], [-1.278, -3.832, -1.807], [-1.278, -1.278, -1.807], [-3.832, -1.278, -1.807], [-3.832, -5.11, -0.903], [-3.832, -2.555, -0.903], [-6.387, -5.11, -0.903], [-1.278, -2.555, -0.903], [-1.278, 0.0, -0.903], [-3.832, 0.0, -0.903], [0.0, 0.0, 0.0], [-2.555, -5.11, 0.0], [-2.555, 0.0, 0.0], [-5.11, -5.11, 0.0], [-5.11, -2.555, 0.0], [-2.555, -2.555, 0.0], [-2.555, -6.387, 0.903], [-2.555, -3.832, 0.903], [-5.11, -6.387, 0.903], [-5.11, -3.832, 0.903], [-5.11, -1.278, 0.903], [-2.555, -1.278, 0.903], [-3.832, -1.278, 1.807], [-6.387, -6.387, 1.807], [-1.278, -1.278, 1.807], [-3.832, -6.387, 1.807], [-3.832, -3.832, 1.807], [-1.278, -3.832, 1.807], [-3.832, 0.0, 2.71], [-6.387, -5.11, 2.71], [-1.278, 0.0, 2.71], [-3.832, -5.11, 2.71], [-3.832, -2.555, 2.71], [-1.278, -2.555, 2.71], [-2.554, -2.553, 3.589], [-2.556, -0.003, 3.591], [-5.11, -2.556, 3.59], [0.001, -0.003, 3.59], [-2.556, -5.106, 3.593], [-5.109, -5.108, 3.588], [-2.549, -1.281, 4.509], [-5.108, -1.281, 4.509], [-5.109, -3.833, 4.509], [-2.55, -3.825, 4.511], [-5.115, -6.386, 4.517], [-2.56, -6.391, 4.519], [-3.829, -1.294, 5.372], [-3.831, -3.816, 5.369], [-1.27, -1.29, 5.374], [-3.838, -6.383, 5.386], [-6.38, -3.816, 5.374], [-6.392, -6.391, 5.388], [-3.813, -2.558, 6.321], [-1.255, -2.554, 6.323], [-3.834, -5.094, 6.33], [-3.833, -0.015, 6.334], [-3.845, -7.659, 6.337], [-6.401, -5.111, 6.336], [-5.087, -2.553, 7.132], [-2.558, -0.256, 7.135], [-2.56, -4.862, 7.143], [-5.113, -5.22, 7.152], [-2.558, -7.552, 7.153], [-2.525, -2.559, 7.286], [-2.509, -1.223, 8.192], [-2.504, -3.892, 8.196], [-2.529, -7.079, 8.445], [-5.086, -5.682, 8.451], [-5.066, -2.553, 8.514], [-0.83, -1.039, 9.642], [-5.938, -4.066, 9.645], [-3.422, -5.655, 9.672], [-3.417, -2.554, 9.679], [-5.978, -7.113, 9.672], [-4.234, -7.155, 10.809], [-6.789, -5.618, 10.81], [-4.23, -1.019, 10.813], [-1.674, -2.553, 10.809], [-4.23, -4.089, 10.815], [-2.522, -7.159, 12.001], [-5.076, -5.612, 12.003], [-2.511, -4.09, 11.999], [-5.08, -2.553, 12.003], [-2.511, -1.016, 11.998], [-3.357, -5.62, 13.264], [-5.914, -4.087, 13.266], [-3.358, -2.554, 13.263], [-0.804, -1.021, 13.265], [-5.912, -7.153, 13.264], [-4.203, -1.017, 14.496], [-4.203, -7.151, 14.5], [-6.759, -5.621, 14.5], [-4.203, -4.09, 14.495], [-1.65, -2.552, 14.498], [-2.482, -7.156, 15.703], [-5.037, -5.62, 15.702], [-2.482, -4.092, 15.693], [-5.042, -2.554, 15.698], [-2.481, -1.017, 15.695], [-3.309, -2.554, 16.895], [-0.786, -1.012, 16.93], [-5.87, -7.161, 16.92], [-3.313, -5.615, 16.916], [-5.897, -4.094, 16.926]]}, "structure_relaxed_in_r2scan": {"lattice_angstrom": [[-5.11, 0.0, 0.0], [-2.555, -7.665, 0.0], [2.799, 2.562, 28.882]], "species": ["N", "N", "N", "N", "N", "Ti", "Ti", "Ti", "Ti", "Ti", "N", "N", "N", "N", "N", "N", "B", "B", "B", "B", "B", "B", "N", "N", "N", "N", "N", "N", "B", "B", "B", "B", "B", "B", "N", "N", "N", "N", "N", "N", "B", "B", "B", "B", "B", "B", "N", "N", "N", "N", "N", "N", "B", "B", "B", "B", "B", "B", "N", "N", "N", "N", "N", "N", "B", "B", "B", "B", "B", "B", "N", "N", "N", "N", "N", "N", "B", "B", "B", "B", "B", "B", "N", "N", "N", "N", "N", "N", "B", "B", "B", "B", "B", "B", "N", "N", "N", "N", "N", "N", "B", "B", "B", "B", "B", "B", "N", "N", "N", "N", "N", "N", "B", "B", "B", "B", "B", "B", "N", "N", "N", "N", "N", "Ti", "Ti", "Ti", "Ti", "Ti", "N", "N", "N", "N", "N", "Ti", "Ti", "Ti", "Ti", "Ti", "N", "N", "N", "N", "N", "Ti", "Ti", "Ti", "Ti", "Ti", "N", "N", "N", "N", "N", "Ti", "Ti", "Ti", "Ti", "Ti"], "cartesian_positions_angstrom": [[-4.456, -5.106, -10.754], [-1.887, -0.509, -10.718], [-6.956, -6.645, -10.713], [-4.442, -2.043, -10.715], [-1.85, -3.572, -10.711], [-2.644, -5.109, -9.698], [-5.291, -0.498, -9.582], [-2.733, -2.05, -9.581], [-5.122, -3.643, -9.362], [-5.125, -6.569, -9.363], [-6.364, -5.11, -8.205], [-3.922, -5.108, -8.157], [-3.791, -0.054, -8.156], [-1.234, -2.504, -8.156], [-3.846, -7.644, -8.071], [-3.84, -2.58, -8.071], [-2.573, -5.108, -7.265], [-7.652, -7.643, -7.237], [-5.136, -5.11, -7.236], [-2.543, -2.574, -7.236], [-2.558, -0.052, -7.221], [-5.109, -2.504, -7.22], [-2.546, -6.374, -6.342], [-2.545, -3.842, -6.34], [-5.104, -1.254, -6.3], [-2.549, -1.297, -6.299], [-5.126, -6.396, -6.312], [-5.123, -3.826, -6.309], [-3.838, -6.386, -5.439], [-3.829, -1.273, -5.419], [-6.388, -6.387, -5.428], [-1.274, -1.278, -5.418], [-3.836, -3.834, -5.437], [-1.276, -3.837, -5.429], [-3.829, -2.557, -4.517], [-3.828, -7.66, -4.514], [-1.282, -2.56, -4.512], [-6.394, -7.661, -4.505], [-3.833, -5.111, -4.519], [-6.388, -5.112, -4.515], [-5.112, -5.11, -3.617], [-5.111, -2.557, -3.622], [-2.553, -5.11, -3.62], [-2.554, -2.555, -3.617], [-2.554, 0.003, -3.621], [-0.002, 0.001, -3.614], [-5.11, -3.832, -2.71], [-5.11, -1.278, -2.71], [-2.555, -3.832, -2.71], [-2.555, -1.278, -2.71], [-5.11, -6.387, -2.71], [-2.555, -6.387, -2.71], [-3.832, -6.387, -1.807], [-3.832, -3.832, -1.807], [-6.387, -6.387, -1.807], [-1.278, -3.832, -1.807], [-1.278, -1.278, -1.807], [-3.832, -1.278, -1.807], [-3.832, -5.11, -0.903], [-3.832, -2.555, -0.903], [-6.387, -5.11, -0.903], [-1.278, -2.555, -0.903], [-1.278, 0.0, -0.903], [-3.832, 0.0, -0.903], [0.0, 0.0, 0.0], [-2.555, -5.11, 0.0], [-2.555, 0.0, 0.0], [-5.11, -5.11, 0.0], [-5.11, -2.555, 0.0], [-2.555, -2.555, 0.0], [-2.555, -6.387, 0.903], [-2.555, -3.832, 0.903], [-5.11, -6.387, 0.903], [-5.11, -3.832, 0.903], [-5.11, -1.278, 0.903], [-2.555, -1.278, 0.903], [-3.832, -1.278, 1.807], [-6.387, -6.387, 1.807], [-1.278, -1.278, 1.807], [-3.832, -6.387, 1.807], [-3.832, -3.832, 1.807], [-1.278, -3.832, 1.807], [-3.832, 0.0, 2.71], [-6.387, -5.11, 2.71], [-1.278, 0.0, 2.71], [-3.832, -5.11, 2.71], [-3.832, -2.555, 2.71], [-1.278, -2.555, 2.71], [-2.554, -2.557, 3.597], [-2.553, 0.002, 3.597], [-5.11, -2.555, 3.597], [-0.002, 0.002, 3.598], [-2.553, -5.11, 3.599], [-5.112, -5.109, 3.6], [-2.554, -1.276, 4.511], [-5.109, -1.278, 4.512], [-5.11, -3.831, 4.516], [-2.554, -3.834, 4.514], [-5.112, -6.386, 4.521], [-2.558, -6.388, 4.522], [-3.832, -1.294, 5.4], [-3.832, -3.812, 5.401], [-1.274, -1.288, 5.402], [-3.836, -6.382, 5.406], [-6.386, -3.819, 5.408], [-6.391, -6.392, 5.405], [-3.817, -2.552, 6.323], [-1.273, -2.551, 6.331], [-3.834, -5.095, 6.325], [-3.833, -0.012, 6.328], [-3.836, -7.653, 6.334], [-6.39, -5.125, 6.335], [-5.095, -2.553, 7.151], [-2.555, -0.218, 7.16], [-2.559, -4.889, 7.16], [-5.112, -5.212, 7.173], [-2.559, -7.557, 7.173], [-2.538, -2.55, 7.337], [-2.517, -1.213, 8.184], [-2.521, -3.889, 8.182], [-2.525, -7.068, 8.458], [-5.079, -5.691, 8.462], [-5.061, -2.551, 8.53], [-0.827, -1.025, 9.632], [-5.951, -4.07, 9.633], [-3.457, -5.64, 9.697], [-3.438, -2.552, 9.707], [-6.018, -7.103, 9.704], [-4.243, -7.15, 10.828], [-6.791, -5.605, 10.83], [-4.242, -1.016, 10.842], [-1.674, -2.542, 10.824], [-4.248, -4.074, 10.851], [-2.513, -7.152, 12.037], [-5.064, -5.597, 12.037], [-2.524, -4.088, 12.029], [-5.081, -2.549, 12.003], [-2.533, -1.001, 12.024], [-3.372, -5.617, 13.277], [-5.93, -4.074, 13.28], [-3.37, -2.543, 13.276], [-0.82, -1.013, 13.277], [-5.924, -7.142, 13.279], [-4.211, -1.005, 14.503], [-4.235, -7.139, 14.511], [-6.788, -5.615, 14.502], [-4.208, -4.082, 14.496], [-1.642, -2.54, 14.517], [-2.503, -7.138, 15.713], [-5.052, -5.614, 15.71], [-2.502, -4.074, 15.694], [-5.052, -2.547, 15.7], [-2.502, -1.015, 15.691], [-3.326, -2.545, 16.881], [-0.814, -1.002, 16.906], [-5.869, -7.17, 16.929], [-3.311, -5.589, 16.931], [-5.923, -4.09, 16.909]]}}, {"contact_face": "(111)", "contact_strains_percent": [-1.4, -2.4], "area_angstrom2": 52.2, "formula": "B72N107Ti35", "electron_barrier_eV": 2.43, "hole_barrier_eV": 3.35, "interface_energy_J_per_m2": 3.47, "rough_electron_barriers_at_the_semiconductors_upper_and_lower_faces_from_the_field_in_its_middle_eV": [1.13, 3.74], "k_mesh": [6, 4, 1], "largest_force_eV_per_angstrom": 0.34, "relaxation_settled": true, "thickest_mixed_layer_angstrom": 0.0, "contact_atoms": 70, "contact_atoms_over_3.6_angstrom_from_the_semiconductors": 42, "structure_from_the_learned_potential": {"lattice_angstrom": [[-5.11, 0.0, 0.0], [-2.555, -10.22, 0.0], [-2.521, -1.095, 29.1]], "species": ["Ti", "Ti", "Ti", "Ti", "Ti", "Ti", "Ti", "N", "N", "N", "N", "N", "N", "N", "Ti", "Ti", "Ti", "Ti", "Ti", "Ti", "Ti", "N", "N", "N", "N", "N", "N", "N", "N", "B", "B", "B", "B", "B", "B", "B", "B", "N", "N", "N", "N", "N", "N", "N", "N", "B", "B", "B", "B", "B", "B", "B", "B", "N", "N", "N", "N", "N", "N", "N", "N", "B", "B", "B", "B", "B", "B", "B", "B", "N", "N", "N", "N", "N", "N", "N", "N", "B", "B", "B", "B", "B", "B", "B", "B", "N", "N", "N", "N", "N", "N", "N", "N", "B", "B", "B", "B", "B", "B", "B", "B", "N", "N", "N", "N", "N", "N", "N", "N", "B", "B", "B", "B", "B", "B", "B", "B", "N", "N", "N", "N", "N", "N", "N", "N", "B", "B", "B", "B", "B", "B", "B", "B", "N", "N", "N", "N", "N", "N", "N", "N", "B", "B", "B", "B", "B", "B", "B", "B", "N", "N", "N", "N", "N", "N", "N", "N", "B", "B", "B", "B", "B", "B", "B", "B", "N", "N", "N", "N", "N", "N", "N", "Ti", "Ti", "Ti", "Ti", "Ti", "Ti", "Ti", "N", "N", "N", "N", "N", "N", "N", "Ti", "Ti", "Ti", "Ti", "Ti", "Ti", "Ti", "N", "N", "N", "N", "N", "N", "N", "Ti", "Ti", "Ti", "Ti", "Ti", "Ti", "Ti", "N", "N", "N", "N", "N", "N", "N"], "cartesian_positions_angstrom": [[-6.018, -7.476, -12.042], [-3.463, -0.196, -12.04], [-3.478, -8.945, -12.034], [-3.482, -6.015, -12.008], [-0.926, -1.656, -12.006], [-6.02, -4.565, -12.003], [-3.466, -3.106, -12.001], [-4.343, -7.494, -10.816], [-1.787, -0.178, -10.815], [-6.814, -8.946, -10.814], [-1.735, -6.029, -10.748], [-4.291, -1.644, -10.745], [-4.352, -4.574, -10.722], [-1.795, -3.099, -10.722], [-2.588, -7.53, -9.699], [-5.141, -0.135, -9.698], [-2.63, -4.596, -9.552], [-5.185, -3.076, -9.549], [-5.078, -8.944, -9.431], [-5.094, -6.148, -9.377], [-2.537, -1.52, -9.375], [-6.344, -7.622, -8.183], [-3.789, -0.039, -8.183], [-1.356, -0.036, -8.161], [-3.913, -7.626, -8.161], [-6.344, -5.054, -8.115], [-3.786, -2.604, -8.117], [-3.833, -5.11, -8.066], [-1.275, -2.549, -8.061], [-0.014, -0.01, -7.272], [-2.571, -7.651, -7.273], [-2.572, -0.021, -7.229], [-5.129, -7.64, -7.227], [-2.545, -5.122, -7.21], [-5.094, -2.536, -7.21], [-5.098, -5.066, -7.197], [-2.544, -2.592, -7.198], [-2.558, -8.94, -6.376], [-2.546, -6.4, -6.33], [-5.106, -1.26, -6.327], [-5.116, -8.943, -6.321], [-2.563, -1.286, -6.293], [-5.117, -6.374, -6.292], [-2.553, -3.848, -6.284], [-5.104, -3.809, -6.284], [-3.832, -8.946, -5.424], [-6.39, -8.946, -5.426], [-3.83, -6.39, -5.405], [-1.278, -1.275, -5.406], [-3.834, -1.279, -5.404], [-6.388, -6.392, -5.4], [-1.275, -3.834, -5.39], [-3.832, -3.829, -5.385], [-3.835, -10.219, -4.522], [-3.827, -7.672, -4.525], [-6.391, -10.219, -4.522], [-6.389, -7.676, -4.517], [-3.831, -5.112, -4.504], [-3.84, -2.55, -4.501], [-1.277, -5.113, -4.506], [-1.28, -2.553, -4.505], [-5.11, -10.218, -3.611], [-5.104, -7.667, -3.612], [-5.112, -5.111, -3.602], [-2.556, -10.218, -3.612], [-2.556, -7.667, -3.611], [-2.55, -5.11, -3.602], [-2.561, -2.553, -3.6], [-5.112, -2.555, -3.6], [-5.11, -8.942, -2.71], [-5.11, -6.387, -2.71], [-5.11, -3.832, -2.71], [-2.555, -8.942, -2.71], [-2.555, -6.387, -2.71], [-2.555, -3.832, -2.71], [-2.555, -1.278, -2.71], [-5.11, -1.278, -2.71], [-1.278, -1.278, -1.807], [-3.832, -8.942, -1.807], [-3.832, -6.387, -1.807], [-3.832, -1.278, -1.807], [-6.387, -8.942, -1.807], [-6.387, -6.387, -1.807], [-1.278, -3.832, -1.807], [-3.832, -3.832, -1.807], [-1.278, 0.0, -0.903], [-3.832, -7.665, -0.903], [-3.832, -5.11, -0.903], [-3.832, 0.0, -0.903], [-6.387, -7.665, -0.903], [-6.387, -5.11, -0.903], [-1.278, -2.555, -0.903], [-3.832, -2.555, -0.903], [-5.11, -2.555, 0.0], [0.0, 0.0, 0.0], [-2.555, -7.665, 0.0], [-2.555, -2.555, 0.0], [-2.555, 0.0, 0.0], [-5.11, -7.665, 0.0], [-5.11, -5.11, 0.0], [-2.555, -5.11, 0.0], [-5.11, -1.278, 0.903], [-2.555, -8.942, 0.903], [-2.555, -6.387, 0.903], [-2.555, -1.278, 0.903], [-5.11, -8.942, 0.903], [-5.11, -6.387, 0.903], [-5.11, -3.832, 0.903], [-2.555, -3.832, 0.903], [-3.832, -3.832, 1.807], [-3.832, -1.278, 1.807], [-6.387, -8.942, 1.807], [-1.278, -3.832, 1.807], [-1.278, -1.278, 1.807], [-3.832, -8.942, 1.807], [-3.832, -6.387, 1.807], [-6.387, -6.387, 1.807], [-3.832, -2.555, 2.71], [-3.832, 0.0, 2.71], [-6.387, -7.665, 2.71], [-1.278, -2.555, 2.71], [-1.278, 0.0, 2.71], [-3.832, -7.665, 2.71], [-3.832, -5.11, 2.71], [-6.387, -5.11, 2.71], [-2.554, -5.104, 3.593], [-2.553, -2.547, 3.594], [-2.553, -0.005, 3.591], [-5.11, -5.111, 3.59], [-5.11, -2.555, 3.596], [0.0, -0.008, 3.594], [-2.554, -7.668, 3.592], [-5.11, -7.669, 3.588], [-2.56, -6.387, 4.516], [-5.113, -8.947, 4.51], [-5.11, -6.393, 4.512], [-5.112, -3.836, 4.517], [-2.563, -8.945, 4.518], [-2.551, -3.826, 4.512], [-2.551, -1.277, 4.518], [-5.109, -1.28, 4.522], [-3.837, -6.388, 5.377], [-6.389, -6.393, 5.374], [-1.277, -3.817, 5.384], [-6.39, -8.965, 5.38], [-3.829, -3.81, 5.377], [-3.839, -8.964, 5.382], [-3.822, -1.277, 5.395], [-1.279, -1.277, 5.398], [-1.289, -5.126, 6.33], [-3.834, -5.103, 6.321], [-3.841, -7.658, 6.322], [-6.389, -7.674, 6.323], [-3.829, -2.553, 6.334], [-6.385, -10.223, 6.333], [-1.278, -2.558, 6.343], [-3.833, -10.216, 6.34], [-5.103, -2.608, 7.137], [-2.559, -4.899, 7.141], [-2.549, -10.172, 7.137], [-5.112, -5.256, 7.143], [-5.111, -7.884, 7.136], [-2.558, -7.522, 7.142], [-2.549, -2.537, 7.317], [-2.549, -0.018, 7.312], [-2.52, -3.957, 8.206], [-5.072, -8.828, 8.205], [-2.516, -1.276, 8.223], [-2.536, -7.031, 8.43], [-5.094, -5.741, 8.432], [-5.08, -2.734, 8.51], [-2.526, -10.043, 8.511], [-5.973, -4.177, 9.652], [-3.419, -8.599, 9.651], [-0.871, -1.278, 9.669], [-5.992, -7.108, 9.668], [-3.438, -5.669, 9.669], [-3.434, -2.721, 9.684], [-5.99, -10.057, 9.684], [-1.711, -5.664, 10.836], [-4.267, -7.116, 10.836], [-4.269, -4.193, 10.847], [-6.825, -8.586, 10.846], [-4.27, -10.038, 10.85], [-1.714, -2.742, 10.851], [-4.273, -1.281, 10.877], [-5.126, -5.655, 12.058], [-2.563, -4.206, 12.066], [-5.133, -2.744, 12.074], [-5.119, -8.572, 12.064], [-2.572, -7.123, 12.056], [-2.559, -1.28, 12.079], [-2.579, -10.036, 12.071], [-5.976, -4.205, 13.351], [-3.421, -2.746, 13.35], [-0.868, -1.283, 13.355], [-5.978, -7.116, 13.344], [-3.421, -5.66, 13.346], [-5.98, -10.037, 13.347], [-3.426, -8.575, 13.348], [-4.281, -7.112, 14.601], [-1.724, -5.655, 14.609], [-4.279, -4.206, 14.61], [-4.282, -10.038, 14.595], [-6.837, -8.572, 14.594], [-1.725, -2.749, 14.606], [-4.28, -1.287, 14.597], [-5.133, -5.661, 15.847], [-2.578, -4.202, 15.848], [-5.13, -2.752, 15.835], [-5.139, -8.574, 15.828], [-2.576, -7.111, 15.833], [-2.582, -1.288, 15.829], [-2.577, -10.04, 15.819]]}, "structure_relaxed_in_r2scan": {"lattice_angstrom": [[-5.11, 0.0, 0.0], [-2.555, -10.22, 0.0], [-2.48, -1.099, 29.08]], "species": ["Ti", "Ti", "Ti", "Ti", "Ti", "Ti", "Ti", "N", "N", "N", "N", "N", "N", "N", "Ti", "Ti", "Ti", "Ti", "Ti", "Ti", "Ti", "N", "N", "N", "N", "N", "N", "N", "N", "B", "B", "B", "B", "B", "B", "B", "B", "N", "N", "N", "N", "N", "N", "N", "N", "B", "B", "B", "B", "B", "B", "B", "B", "N", "N", "N", "N", "N", "N", "N", "N", "B", "B", "B", "B", "B", "B", "B", "B", "N", "N", "N", "N", "N", "N", "N", "N", "B", "B", "B", "B", "B", "B", "B", "B", "N", "N", "N", "N", "N", "N", "N", "N", "B", "B", "B", "B", "B", "B", "B", "B", "N", "N", "N", "N", "N", "N", "N", "N", "B", "B", "B", "B", "B", "B", "B", "B", "N", "N", "N", "N", "N", "N", "N", "N", "B", "B", "B", "B", "B", "B", "B", "B", "N", "N", "N", "N", "N", "N", "N", "N", "B", "B", "B", "B", "B", "B", "B", "B", "N", "N", "N", "N", "N", "N", "N", "N", "B", "B", "B", "B", "B", "B", "B", "B", "N", "N", "N", "N", "N", "N", "N", "Ti", "Ti", "Ti", "Ti", "Ti", "Ti", "Ti", "N", "N", "N", "N", "N", "N", "N", "Ti", "Ti", "Ti", "Ti", "Ti", "Ti", "Ti", "N", "N", "N", "N", "N", "N", "N", "Ti", "Ti", "Ti", "Ti", "Ti", "Ti", "Ti", "N", "N", "N", "N", "N", "N", "N"], "cartesian_positions_angstrom": [[-6.07, -7.477, -12.034], [-3.518, -0.184, -12.033], [-3.54, -8.94, -12.029], [-3.53, -6.016, -12.039], [-0.981, -1.649, -12.032], [-6.036, -4.577, -11.997], [-3.474, -3.086, -11.992], [-4.382, -7.484, -10.793], [-1.827, -0.18, -10.794], [-6.871, -8.94, -10.792], [-1.775, -6.017, -10.75], [-4.332, -1.645, -10.749], [-4.378, -4.567, -10.739], [-1.822, -3.098, -10.734], [-2.597, -7.499, -9.688], [-5.152, -0.161, -9.686], [-2.673, -4.59, -9.576], [-5.233, -3.078, -9.574], [-5.049, -8.943, -9.422], [-5.063, -6.124, -9.386], [-2.514, -1.544, -9.388], [-6.348, -7.634, -8.201], [-3.792, -0.034, -8.2], [-1.344, -0.018, -8.158], [-3.9, -7.649, -8.159], [-6.338, -5.054, -8.145], [-3.781, -2.611, -8.147], [-3.829, -5.119, -8.065], [-1.269, -2.544, -8.061], [-0.01, 0.005, -7.27], [-2.564, -7.656, -7.274], [-2.569, -0.02, -7.238], [-5.125, -7.64, -7.237], [-2.532, -5.131, -7.226], [-5.085, -2.536, -7.222], [-5.101, -5.06, -7.211], [-2.546, -2.611, -7.213], [-2.557, -8.932, -6.361], [-2.536, -6.403, -6.33], [-5.096, -1.256, -6.336], [-5.117, -8.94, -6.319], [-2.56, -1.293, -6.308], [-5.115, -6.374, -6.296], [-2.547, -3.86, -6.293], [-5.104, -3.811, -6.293], [-3.836, -8.939, -5.439], [-6.386, -8.938, -5.437], [-3.827, -6.382, -5.426], [-1.277, -1.277, -5.432], [-3.827, -1.28, -5.428], [-6.382, -6.383, -5.416], [-1.273, -3.833, -5.41], [-3.828, -3.826, -5.412], [-3.825, -10.218, -4.525], [-3.834, -7.664, -4.522], [-6.385, -10.22, -4.525], [-6.397, -7.664, -4.512], [-3.825, -5.106, -4.502], [-3.828, -2.549, -4.502], [-1.271, -5.108, -4.498], [-1.268, -2.55, -4.503], [-5.106, -10.217, -3.626], [-5.112, -7.668, -3.624], [-5.107, -5.113, -3.614], [-2.548, -10.217, -3.626], [-2.562, -7.667, -3.621], [-2.547, -5.111, -3.614], [-2.552, -2.552, -3.616], [-5.1, -2.554, -3.614], [-5.11, -8.942, -2.71], [-5.11, -6.387, -2.71], [-5.11, -3.832, -2.71], [-2.555, -8.942, -2.71], [-2.555, -6.387, -2.71], [-2.555, -3.832, -2.71], [-2.555, -1.278, -2.71], [-5.11, -1.278, -2.71], [-1.278, -1.278, -1.807], [-3.832, -8.942, -1.807], [-3.832, -6.387, -1.807], [-3.832, -1.278, -1.807], [-6.387, -8.942, -1.807], [-6.387, -6.387, -1.807], [-1.278, -3.832, -1.807], [-3.832, -3.832, -1.807], [-1.278, 0.0, -0.903], [-3.832, -7.665, -0.903], [-3.832, -5.11, -0.903], [-3.832, 0.0, -0.903], [-6.387, -7.665, -0.903], [-6.387, -5.11, -0.903], [-1.278, -2.555, -0.903], [-3.832, -2.555, -0.903], [-5.11, -2.555, 0.0], [0.0, 0.0, 0.0], [-2.555, -7.665, 0.0], [-2.555, -2.555, 0.0], [-2.555, 0.0, 0.0], [-5.11, -7.665, 0.0], [-5.11, -5.11, 0.0], [-2.555, -5.11, 0.0], [-5.11, -1.278, 0.903], [-2.555, -8.942, 0.903], [-2.555, -6.387, 0.903], [-2.555, -1.278, 0.903], [-5.11, -8.942, 0.903], [-5.11, -6.387, 0.903], [-5.11, -3.832, 0.903], [-2.555, -3.832, 0.903], [-3.832, -3.832, 1.807], [-3.832, -1.278, 1.807], [-6.387, -8.942, 1.807], [-1.278, -3.832, 1.807], [-1.278, -1.278, 1.807], [-3.832, -8.942, 1.807], [-3.832, -6.387, 1.807], [-6.387, -6.387, 1.807], [-3.832, -2.555, 2.71], [-3.832, 0.0, 2.71], [-6.387, -7.665, 2.71], [-1.278, -2.555, 2.71], [-1.278, 0.0, 2.71], [-3.832, -7.665, 2.71], [-3.832, -5.11, 2.71], [-6.387, -5.11, 2.71], [-2.555, -5.118, 3.61], [-2.553, -2.554, 3.615], [-2.553, -0.004, 3.615], [-5.112, -5.103, 3.605], [-5.111, -2.547, 3.607], [-0.0, -0.003, 3.606], [-2.556, -7.677, 3.602], [-5.11, -7.666, 3.609], [-2.556, -6.404, 4.518], [-5.103, -8.942, 4.524], [-5.112, -6.381, 4.518], [-5.107, -3.827, 4.514], [-2.556, -8.946, 4.52], [-2.554, -3.838, 4.519], [-2.552, -1.28, 4.53], [-5.105, -1.274, 4.517], [-3.835, -6.383, 5.399], [-6.391, -6.395, 5.404], [-1.273, -3.812, 5.404], [-6.385, -8.973, 5.406], [-3.833, -3.813, 5.403], [-3.828, -8.957, 5.416], [-3.827, -1.282, 5.427], [-1.271, -1.277, 5.431], [-1.288, -5.119, 6.331], [-3.83, -5.103, 6.325], [-3.84, -7.646, 6.334], [-6.386, -7.68, 6.327], [-3.817, -2.559, 6.337], [-6.37, -10.229, 6.34], [-1.272, -2.56, 6.35], [-3.828, -10.215, 6.348], [-5.094, -2.604, 7.156], [-2.562, -4.913, 7.164], [-2.542, -10.18, 7.154], [-5.114, -5.231, 7.161], [-5.112, -7.867, 7.166], [-2.559, -7.544, 7.163], [-2.542, -2.544, 7.348], [-2.538, -0.01, 7.349], [-2.518, -3.938, 8.197], [-5.074, -8.842, 8.2], [-2.517, -1.279, 8.222], [-2.527, -7.041, 8.442], [-5.082, -5.75, 8.435], [-5.073, -2.724, 8.526], [-2.521, -10.054, 8.523], [-5.984, -4.197, 9.638], [-3.426, -8.59, 9.644], [-0.885, -1.283, 9.674], [-6.019, -7.114, 9.692], [-3.457, -5.655, 9.688], [-3.454, -2.734, 9.714], [-6.015, -10.049, 9.715], [-1.718, -5.658, 10.857], [-4.273, -7.119, 10.851], [-4.278, -4.193, 10.884], [-6.836, -8.587, 10.879], [-4.266, -10.037, 10.866], [-1.717, -2.746, 10.865], [-4.279, -1.282, 10.898], [-5.128, -5.657, 12.074], [-2.562, -4.2, 12.102], [-5.136, -2.746, 12.072], [-5.128, -8.581, 12.085], [-2.57, -7.125, 12.073], [-2.573, -1.275, 12.106], [-2.576, -10.033, 12.078], [-5.986, -4.204, 13.348], [-3.422, -2.747, 13.356], [-0.871, -1.283, 13.351], [-5.979, -7.113, 13.351], [-3.427, -5.661, 13.346], [-5.987, -10.036, 13.355], [-3.432, -8.574, 13.346], [-4.272, -7.108, 14.599], [-1.733, -5.655, 14.603], [-4.3, -4.208, 14.592], [-4.278, -10.034, 14.587], [-6.82, -8.568, 14.587], [-1.71, -2.751, 14.609], [-4.264, -1.293, 14.589], [-5.129, -5.656, 15.838], [-2.576, -4.202, 15.835], [-5.136, -2.738, 15.824], [-5.13, -8.578, 15.816], [-2.584, -7.124, 15.819], [-2.575, -1.278, 15.816], [-2.58, -10.042, 15.813]]}}], "run_times": ["structure search with the learned potential PET-MAD, 5 runs (149 to 214 atoms): 656 to 966 s each on 16 vCPUs (AMD EPYC, Intel Xeon).", "r²SCAN relaxation in our DFT code, 2 runs (158 to 214 atoms): 281 to 521 s each on 16 vCPUs (AMD EPYC).", "r²SCAN single point in our DFT code (158 atoms): 351 s on 16 vCPUs (AMD EPYC).", "r²SCAN single point in our DFT code (214 atoms): 191 s on 16 vCPUs (AMD EPYC)."]}